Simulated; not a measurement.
{"material": "amorphous SiO₂/largely crystalline HfO₂ with an oxide layer of 75% Ti and 25% Te", "family": "dipole layers between amorphous silica and largely crystalline hafnia", "design": {"dopant": "Ti", "codopant": "Te", "share": 25}, "added_cations_1e14_per_cm2": {"Te": 1.81, "Ti": 5.44}, "method": "Learned potentials made this structure. NEP89 quenched the two films, and PET-MAD relaxed them, and then, with every mass set to 25 u, melted the middle of the stack at 5000 K, held it at 3200 K for 4.5 ps, cooled it to 1400 K in 9 ps and then to 100 K, and relaxed it. r²SCAN at 500 eV (PAW, Γ point, dipole correction) then relaxed it for up to 12 steps, towards 0.12 eV/Å. Atoms tagged 0 stayed where the potentials put them, and those tagged 2 moved as one body. The undoped stacks' and crystalline oxides' values were calculated beforehand in the DFT code, with the same PAW files. A threshold shift is the vacuum step of a blank, which is the same stack with a layer of HfO₂, less this stack's.", "check_against_measurements": "This method missed its check: for six elements, differences between mean shifts were 0.32 V off, where 0.25 was allowed and predicting no change gives 0.44. That supports a large change's direction, and not its size. The other quantities are unchecked. No measured shift was compared for Te. Measured with Ti alone, in other stacks: about +0.25 V for 1 nm of its oxide (Maeng et al., Applied Physics Letters 96, 082905, 2010).", "limits": "There is no silicon channel, gate metal or fixed charge, and the layer was put at the interface by hand. The potentials have no explicit long-range electrostatics. PET-MAD's energies favour large dipoles more than r²SCAN's do, so it probably exaggerates differences between layers. The slab's free faces can set its gap. The melt's height is fixed by an assumed volume for each oxide, which the added thickness mostly repeats.", "note": "This is one small glass. Its step scatters from glass to glass by 0.6 to 1.2 V, depending on the layer, so only the mean of many is a prediction. A state's shares are as the DFT code divides it among the atoms, and another division would give other shares.", "zero_of_the_shifts": "The blank only adds HfO₂ to HfO₂, which should shift nothing, yet its vacuum step lies 0.26 ± 0.05 V from that of the stack with no layer, for an unknown cause. So the zero of these shifts is unsure by about that much, and those from the blank were mostly more negative than the measured ones.", "threshold_shift_of_all_cells_V": {"mean": -0.373, "standard_error": 0.063, "cells": 126, "mean_from_the_stack_with_no_layer": -0.104}, "r2SCAN": {"vacuum_step_hafnia_less_silica_eV": -1.62, "slab_gap_eV": 2.802, "highest_filled_state_shares": {"O": 0.9, "Si": 0.01, "Hf": 0.0, "Ti": 0.0, "Te": 0.09}, "lowest_empty_state_shares": {"O": 0.19, "Si": 0.0, "Hf": 0.01, "Ti": 0.79, "Te": 0.0}, "threshold_shift_V": 0.095, "largest_force_left_eV_per_angstrom": 1.067, "dopants": {"Te": {"effective_coordination_number": 2.86, "oxygen_bond_angstrom": 1.878, "share_of_its_oxygens_on_Si": 0.33, "share_of_its_oxygens_on_Hf": 0.33}, "Ti": {"effective_coordination_number": 4.1, "oxygen_bond_angstrom": 1.86, "share_of_its_oxygens_on_Si": 0.3, "share_of_its_oxygens_on_Hf": 0.5}}, "Si_O_Si_bridges": 44, "oxygens_on_one_Si": 8, "O_O_bonds": 0}, "structure_from_the_learned_potentials": {"cell_angstrom": [10.5, 10.5, 29.0], "elements": "O Si Si O O O Si O O O O Si O Si Si O Si Si O O O Si Si O O O O O O O O O Si O O O Si Si O O O Si O O O O Si O Si O Si O O O O Si O O Si Si O O Si Si O O Si O Si O O O Hf O O Hf O O Hf O O O Hf Hf Hf O O Hf O O Hf O O Hf O O O Hf O O O O O O Hf Hf O O O O O O O O O O O Hf Hf O O O O O O Hf Hf O O Hf O O Hf Hf Hf O O O O Hf O Hf Hf Hf O O O O O O O O O Ti Ti Ti Te O O O O O O Ti Ti Ti Te O", "tags": "110111100111101011111011101101111001010000000011000001100111110010010000122122112221122122111222111111122111211212221221112122122211222221111221111111111111111111111111", "positions_angstrom": [[1.058, 2.232, 9.465], [1.635, 7.898, 9.165], [0.545, 3.571, 8.686], [0.583, 1.83, 12.157], [0.242, 4.663, 9.797], [7.119, 6.52, 12.824], [5.506, 1.922, 11.792], [4.433, 6.752, 5.099], [5.133, 9.379, 5.595], [7.399, 10.243, 9.53], [4.926, 5.628, 9.31], [9.591, 5.373, 10.631], [0.699, 8.687, 12.449], [8.955, 9.348, 6.735], [5.272, 9.67, 13.167], [5.259, 4.156, 5.155], [5.795, 5.686, 13.291], [7.869, 7.949, 12.861], [1.846, 1.892, 14.734], [5.521, 1.559, 10.189], [4.658, 6.591, 14.031], [8.358, 6.497, 7.989], [3.417, 9.672, 10.917], [8.855, 4.165, 11.403], [4.202, 2.724, 12.292], [4.256, 7.725, 7.536], [8.723, 6.265, 9.567], [10.241, 6.305, 11.776], [6.817, 6.023, 7.912], [5.449, 0.712, 12.839], [8.714, 8.362, 11.542], [8.946, 6.8, 17.851], [5.832, 0.194, 9.342], [9.848, 2.943, 7.711], [9.446, 10.3, 7.949], [3.904, 9.178, 12.405], [4.066, 5.213, 5.533], [0.966, 1.188, 10.714], [5.896, 3.523, 7.565], [5.955, 1.586, 5.64], [10.474, 4.151, 5.422], [6.244, 3.152, 6.019], [1.408, 8.662, 7.772], [2.59, 8.597, 5.532], [10.284, 9.016, 5.81], [8.441, 7.936, 7.309], [7.844, 3.108, 10.728], [10.236, 0.143, 10.332], [6.064, 0.06, 6.253], [7.864, 3.404, 5.832], [1.165, 8.214, 6.239], [2.559, 4.74, 5.085], [1.379, 4.453, 7.588], [8.55, 1.956, 9.829], [2.445, 0.47, 10.871], [1.242, 4.994, 6.037], [0.971, 6.608, 6.068], [2.381, 6.491, 8.927], [10.261, 7.905, 11.415], [8.913, 0.406, 9.39], [4.806, 9.69, 10.076], [6.954, 4.045, 9.789], [9.262, 3.897, 6.497], [3.867, 6.323, 8.326], [2.604, 8.494, 10.269], [5.434, 0.229, 7.753], [4.122, 8.143, 5.938], [0.192, 7.915, 9.856], [6.134, 4.733, 8.626], [9.126, 5.378, 7.139], [7.634, 10.082, 6.096], [3.843, 5.244, 7.132], [5.685, 10.139, 16.449], [5.515, 7.764, 22.098], [5.514, 10.487, 21.905], [9.182, 10.274, 16.167], [9.014, 7.763, 22.097], [7.266, 5.277, 23.86], [0.086, 7.952, 18.519], [7.158, 1.24, 20.276], [9.017, 10.487, 21.905], [0.264, 2.837, 23.91], [9.015, 3.984, 23.486], [8.907, 0.061, 19.806], [6.936, 2.607, 18.457], [3.764, 5.278, 23.86], [9.013, 2.513, 22.097], [1.89, 5.227, 19.852], [3.764, 8.086, 23.912], [7.264, 2.836, 23.915], [7.195, 7.689, 18.575], [0.442, 6.525, 19.999], [5.612, 6.406, 18.265], [9.016, 9.234, 23.488], [0.265, 8.086, 23.911], [0.266, 0.028, 23.862], [0.817, 3.648, 16.804], [0.389, 2.12, 18.297], [5.418, 8.924, 18.087], [3.73, 7.566, 16.426], [7.407, 3.254, 16.602], [3.734, 6.187, 20.144], [8.918, 1.587, 18.376], [0.264, 5.278, 23.86], [2.015, 3.984, 23.486], [5.829, 5.065, 19.807], [5.155, 3.559, 18.717], [2.411, 5.772, 17.891], [7.264, 0.026, 23.862], [7.255, 9.246, 19.875], [3.088, 3.929, 10.066], [9.016, 5.237, 21.902], [3.741, 0.995, 20.282], [2.015, 10.486, 21.905], [5.515, 5.238, 21.904], [5.515, 2.513, 22.099], [7.174, 6.625, 20.268], [5.515, 3.984, 23.487], [7.264, 6.649, 22.386], [0.137, 1.053, 16.45], [6.976, 2.571, 11.979], [1.258, 3.517, 19.4], [2.015, 2.512, 22.097], [9.086, 9.431, 18.069], [3.765, 2.837, 23.912], [3.764, 1.397, 22.388], [5.436, 10.367, 19.798], [7.265, 8.086, 23.914], [2.014, 5.238, 21.903], [2.015, 9.234, 23.487], [3.976, 0.698, 16.176], [3.815, 8.99, 19.96], [0.264, 6.648, 22.385], [5.516, 9.234, 23.488], [0.263, 1.398, 22.387], [2.014, 7.764, 22.095], [3.765, 0.028, 23.863], [1.963, 0.812, 18.056], [0.293, 1.166, 20.171], [2.114, 10.198, 19.79], [1.76, 7.138, 14.381], [7.264, 1.398, 22.388], [3.764, 6.649, 22.386], [3.851, 7.544, 18.466], [9.285, 2.752, 14.336], [0.154, 9.226, 20.01], [5.856, 0.869, 18.078], [10.096, 10.408, 14.268], [8.679, 5.442, 15.376], [7.481, 4.026, 19.672], [4.911, 9.277, 14.689], [6.337, 4.444, 14.183], [5.069, 5.185, 11.91], [7.898, 3.85, 15.032], [0.634, 8.558, 14.302], [8.71, 7.14, 15.955], [3.315, 4.348, 11.784], [10.275, 8.329, 16.15], [1.987, 8.527, 18.311], [6.691, 9.033, 12.849], [7.366, 0.367, 15.764], [2.098, 9.521, 15.043], [7.266, 8.133, 16.365], [0.161, 1.66, 13.958], [2.226, 0.632, 16.024], [3.475, 7.834, 14.76], [2.43, 4.483, 16.44], [8.935, 7.953, 14.106]]}, "structure_after_r2SCAN": {"cell_angstrom": [10.5, 10.5, 29.0], "elements": "O Si Si O O O Si O O O O Si O Si Si O Si Si O O O Si Si O O O O O O O O O Si O O O Si Si O O O Si O O O O Si O Si O Si O O O O Si O O Si Si O O Si Si O O Si O Si O O O Hf O O Hf O O Hf O O O Hf Hf Hf O O Hf O O Hf O O Hf O O O Hf O O O O O O Hf Hf O O O O O O O O O O O Hf Hf O O O O O O Hf Hf O O Hf O O Hf Hf Hf O O O O Hf O Hf Hf Hf O O O O O O O O O Ti Ti Ti Te O O O O O O Ti Ti Ti Te O", "tags": "110111100111101011111011101101111001010000000011000001100111110010010000122122112221122122111222111111122111211212221221112122122211222221111221111111111111111111111111", "positions_angstrom": [[1.191, 2.286, 9.452], [1.667, 7.95, 9.186], [0.545, 3.571, 8.686], [0.449, 1.986, 12.058], [0.104, 4.654, 9.745], [7.007, 6.899, 12.967], [5.52, 2.108, 11.641], [4.433, 6.752, 5.099], [5.133, 9.379, 5.595], [7.404, 10.39, 9.548], [4.881, 5.545, 9.321], [9.574, 5.454, 10.639], [0.635, 8.822, 12.55], [8.955, 9.348, 6.735], [5.241, 9.925, 13.166], [5.259, 4.156, 5.155], [5.666, 6.139, 13.472], [7.859, 8.267, 12.943], [1.563, 2.222, 14.609], [5.478, 1.733, 10.05], [4.681, 7.042, 14.404], [8.358, 6.497, 7.989], [3.439, 9.75, 10.978], [8.815, 4.281, 11.461], [4.478, 3.186, 12.16], [4.256, 7.725, 7.536], [8.722, 6.365, 9.579], [10.233, 6.389, 11.792], [6.817, 6.023, 7.912], [5.153, 0.902, 12.622], [8.713, 8.488, 11.593], [8.842, 7.243, 17.963], [5.829, 0.302, 9.333], [9.848, 2.943, 7.711], [9.446, 10.3, 7.949], [3.925, 9.201, 12.475], [4.066, 5.213, 5.533], [0.979, 1.259, 10.7], [5.896, 3.523, 7.565], [5.955, 1.586, 5.64], [10.474, 4.151, 5.422], [6.244, 3.152, 6.019], [1.408, 8.662, 7.772], [2.59, 8.597, 5.532], [10.284, 9.016, 5.81], [8.441, 7.936, 7.309], [7.918, 3.163, 10.718], [10.279, 0.197, 10.296], [6.064, 0.06, 6.253], [7.864, 3.404, 5.832], [1.165, 8.214, 6.239], [2.559, 4.74, 5.085], [1.379, 4.453, 7.588], [8.667, 2.047, 9.813], [2.435, 0.537, 11.0], [1.242, 4.994, 6.037], [0.971, 6.608, 6.068], [2.388, 6.54, 8.922], [10.259, 7.997, 11.472], [8.944, 0.475, 9.369], [4.848, 9.833, 10.174], [6.979, 4.074, 9.795], [9.262, 3.897, 6.497], [3.867, 6.323, 8.326], [2.667, 8.593, 10.245], [5.434, 0.229, 7.753], [4.122, 8.143, 5.938], [0.25, 8.012, 9.937], [6.134, 4.733, 8.626], [9.126, 5.378, 7.139], [7.634, 10.082, 6.096], [3.843, 5.244, 7.132], [5.493, 10.618, 16.531], [5.389, 8.266, 22.205], [5.387, 10.989, 22.011], [9.081, 10.695, 16.228], [8.888, 8.265, 22.203], [7.14, 5.779, 23.966], [-0.052, 8.442, 18.6], [7.033, 1.701, 20.363], [8.891, 10.989, 22.012], [0.138, 3.339, 24.016], [8.888, 4.486, 23.593], [8.776, 0.505, 19.928], [6.953, 2.945, 18.49], [3.637, 5.78, 23.966], [8.886, 3.015, 22.203], [1.761, 5.73, 19.94], [3.637, 8.588, 24.018], [7.138, 3.338, 24.021], [7.104, 8.22, 18.636], [0.349, 7.03, 20.07], [5.501, 6.916, 18.317], [8.89, 9.736, 23.595], [0.139, 8.588, 24.018], [0.139, 0.53, 23.968], [2.127, 3.598, 16.857], [0.394, 2.478, 18.45], [5.362, 9.465, 18.228], [3.685, 8.312, 16.59], [7.252, 3.706, 16.663], [3.64, 6.705, 20.307], [8.834, 2.107, 18.543], [0.137, 5.78, 23.966], [1.889, 4.486, 23.592], [5.648, 5.66, 19.926], [4.706, 4.224, 18.525], [2.591, 6.189, 18.078], [7.138, 0.528, 23.968], [7.154, 9.706, 20.029], [2.623, 4.517, 10.633], [8.89, 5.739, 22.008], [3.617, 1.494, 20.387], [1.889, 10.988, 22.011], [5.389, 5.74, 22.01], [5.389, 3.015, 22.206], [7.018, 7.082, 20.332], [5.389, 4.486, 23.593], [7.138, 7.151, 22.492], [0.008, 1.474, 16.632], [7.065, 2.49, 11.916], [1.008, 4.157, 19.203], [1.889, 3.014, 22.203], [8.874, 9.876, 18.173], [3.638, 3.339, 24.019], [3.638, 1.899, 22.494], [5.323, 10.888, 19.918], [7.139, 8.588, 24.02], [1.887, 5.74, 22.01], [1.888, 9.736, 23.594], [3.87, 1.224, 16.15], [3.737, 9.479, 20.098], [0.137, 7.15, 22.492], [5.389, 9.736, 23.595], [0.137, 1.9, 22.493], [1.888, 8.266, 22.202], [3.638, 0.53, 23.969], [1.894, 1.141, 18.185], [0.236, 1.679, 20.289], [2.019, 10.617, 19.929], [1.75, 7.591, 14.622], [7.137, 1.9, 22.494], [3.638, 7.151, 22.492], [3.751, 8.066, 18.592], [9.108, 3.109, 14.369], [0.002, 9.735, 20.086], [5.631, 1.444, 18.176], [9.917, 10.775, 14.338], [8.586, 5.82, 15.48], [7.062, 4.386, 19.739], [4.869, 9.774, 14.725], [6.21, 4.806, 14.236], [4.757, 5.805, 12.159], [7.795, 4.258, 15.066], [0.563, 8.939, 14.398], [8.629, 7.54, 16.054], [3.228, 4.612, 12.282], [10.175, 8.778, 16.281], [1.873, 8.914, 18.494], [6.748, 9.437, 12.961], [7.232, 0.805, 15.989], [1.967, 10.036, 15.093], [7.186, 8.52, 16.424], [-0.057, 1.987, 13.823], [2.105, 1.203, 16.026], [3.432, 8.329, 14.899], [3.511, 4.794, 17.071], [8.932, 8.273, 14.194]]}, "run_times": ["melt and quench of 2 cells with the learned potential PET-MAD, 64 runs (168 atoms): 2,744 to 5,994 s each on 4 vCPUs (AMD EPYC, Intel Xeon).", "r²SCAN relaxation, 128 runs (168 atoms): 97 to 1,153 s each on 16 vCPUs (AMD EPYC, Intel Xeon).", "HSE06 single point, 4 runs (168 atoms): 422 to 689 s each on 16 vCPUs (AMD EPYC, Intel Xeon)."]}